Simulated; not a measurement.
{"formula": "Cu2BeSiS4", "space_group": "I-42m", "property": "spin–orbit splittings at the band edges", "method": {"name": "r²SCAN with spin–orbit coupling", "program": "dft", "known_error": "In our tests on 11 semiconductors with no atom heavier than tellurium, r²SCAN's split-off energies were typically 5% under the measured ones (in Carrier and Wei, arXiv:cond-mat/0403409), while its gaps are usually too narrow, and its spin splittings have had only one test against measurement (Sakano et al., arXiv:1205.3005)."}, "notes": ["The bands, and so the gap, were made self-consistent with spin–orbit coupling, with no atom moved.", "Coordinates of k are in the reciprocal axes of the conventional cell.", "The remaining notes are on the crystal's structure and ground state.", "r²SCAN puts Cu's and Ag's filled d levels too high, so such a compound's gap is typically 0.6 to 1.1 eV too narrow, and can close."], "caution": "The crystal's structure or ground state is in some doubt; see the notes after the results.", "structure": {"cell": {"a": 5.006, "c": 10.598}, "sites": [["Cu", "4d", 0, 0.5, 0.25], ["Be", "2a", 0, 0, 0], ["Si", "2b", 0, 0, 0.5], ["S", "8i", 0.2493, 0.2493, 0.1158]], "relaxed_in": "r²SCAN", "starting_structure": "a calculated one, made by putting other elements into a structure from the Materials Project or the Crystallography Open Database and relaxing it with the learned potential PET-OMat"}, "values": {"r²SCAN_gap_without_the_coupling_eV": 1.86, "r²SCAN_gap_with_the_coupling_eV": 1.84, "valence_top_at": "Γ", "conduction_bottom_at": "zone-boundary point k = (0, 0, 1)", "valence_spin_splitting_meV": 0, "valence_spin_splitting_coefficient_α_eV_Å": "under 0.05", "conduction_spin_splitting_meV": 0, "conduction_spin_splitting_coefficient_α_eV_Å": "under 0.05"}, "ground_state": {"method": "r²SCAN", "program": "dft", "energy_above_hull_meV_per_atom": 35, "magnetic_order": "none"}, "notes_on_the_results": {"notes": ["Without the coupling, neither edge is a threefold level that lies clear of the other bands, so no split-off energy is given.", "Spins at the valence edge: the band's two branches lie within 1 meV of each other. Near Γ they have no splitting that is linear in k, or one with a coefficient under 0.05 eV Å.", "Spins at the conduction edge: the band's two branches lie within 1 meV of each other. Near the zone-boundary point k = (0, 0, 1) they have no splitting that is linear in k, or one with a coefficient under 0.05 eV Å.", "The remaining notes are on the crystal's structure and ground state.", "The crystal lies 35 meV per atom above another structure of this formula, one from our own calculations in space group I-4."]}, "run_times": {"this_property": ["r²SCAN+SOC single point with band energies (8 atoms, 75 k-points, with a search for the band edges over many further k-points): 38 s on 16 vCPUs (AMD EPYC)."]}}